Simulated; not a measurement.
{"formula": "TlGeSbSe3", "space_group": "P2_1/m", "property": "Bader charges", "method": {"name": "r²SCAN+rVV10, with Bader's analysis of the density", "program": "our DFT code", "known_error": "In our tests on over 100 crystals, our DFT code's and VASP's mean charges of an element differed by 0.01 e in the median, and by about 0.3 e at most, in perchlorates, where our DFT code's match a calculation with all the electrons."}, "notes": ["Sites are numbered by element in the order of the structure's list, and are given only where an element's atoms differ by 0.05 e or more.", "A Bader charge is not an oxidation state: in a salt it's usually smaller, and in an alloy it also counts how the atoms share the space.", "Our own script averages the atoms' charges, and gives any maximum of the density on a bond between two like atoms of a non-metal or metalloid to those atoms.", "The values leave out spin–orbit coupling.", "The remaining notes are on the crystal's structure and ground state.", "Without spin–orbit coupling, a narrow gap in r²SCAN+rVV10 of a compound of Sb, Te, Hg or Tl can be too wide as well as too narrow.", "With spin–orbit coupling a gap in r²SCAN+rVV10 is usually too narrow, so it needn't be nearer the real one than the gap without."], "values": {"mean_charges_e": {"Tl": 0.56, "Ge": 0.56, "Sb": 1.05, "Se": -0.72}, "charges_of_unlike_sites_e": {"Se1": -0.67, "Se2": -0.76, "Se3": -0.74}, "mean_basin_volumes_Å3": {"Tl": 30.2, "Ge": 18.9, "Sb": 21.2, "Se": 31.5}}, "structure": {"cell": {"a": 9.185, "b": 3.951, "c": 9.318, "beta": 103.11}, "sites": [["Tl", "2e", 0.1969, 0.25, 0.1665], ["Ge", "2e", 0.5373, 0.25, 0.1175], ["Sb", "2e", 0.1595, 0.25, 0.6385], ["Se", "2e", 0.4805, 0.25, 0.7042], ["Se", "2e", 0.816, 0.25, 0.1317], ["Se", "2e", 0.8468, 0.25, 0.5803]], "relaxed_in": "r²SCAN+rVV10", "starting_structure": "a calculated one from the Alexandria database"}, "ground_state": {"method": "r²SCAN+rVV10", "program": "our DFT code", "energy_above_hull_meV_per_atom": 45, "magnetic_order": "none"}, "run_times": {"this_property": ["Our DFT code, r²SCAN+rVV10 single point with Bader charges (12 atoms, 120 k-points): 14 s on 16 vCPUs (Intel Xeon)."]}}